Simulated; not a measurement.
{"formula": "Co3TeO8", "space_group": "C2/c", "property": "magnetic ordering temperature, exchange couplings and magnons", "method": {"name": "r²SCAN+U+rVV10 (U = 2.3 eV on Co) fit to collinear orders' energies, with a classical Monte Carlo", "program": "The DFT code and UppASD 6.0.2", "known_error": "On oxides and fluorides with a U it was mostly too low, and came within a quarter of the measured ordering temperature for 7 of 9 in our first test but only 1 of 11 in a second, where it gave 0.1 to 2 times the measured one, and it was far too high for a ferromagnetic iodide."}, "notes": ["These values belong to the calculated collinear order, which may well not be the real one, and another order would have others.", "The couplings are from the energies of collinear orders, with the relaxed crystal held. 14 runs were made, in cells of up to 48 atoms. The k-meshes have 16 to 32 points.", "The Curie–Weiss temperature is much rougher than an ordering temperature, and can have the wrong sign where couplings compete.", "A coupling's neighbours are the number of such pairs that an atom of its first site has, on average.", "With the same couplings, quantum spins S would have mean-field and Curie–Weiss temperatures (S + 1)/S times as large as these classical ones.", "With a U the couplings and magnons may still be too strong. Classical spins order too low, which can hide that in the temperature.", "An element's sites are numbered as they come in the structure.", "The values leave out spin–orbit coupling.", "The remaining notes are on the crystal's structure and ground state.", "In our tests on oxides, the gap in r²SCAN with a U missed measured ones by 0.5 eV on average, and was about as often too wide as too narrow.", "r²SCAN+U+rVV10 can choose the wrong magnetic order, or give one to a crystal that really has none."], "caution": "Some of these results are doubtful; see the notes after them.", "structure": {"cell": {"a": 9.468, "b": 5.74, "c": 9.989, "beta": 111.01}, "sites": [["Co", "4a", 0, 0, 0], ["Co", "4b", 0, 0.5, 0], ["Co", "4e", 0, 0.2466, 0.25], ["Te", "4e", 0, 0.7452, 0.25], ["O", "8f", 0.0996, 0.2436, 0.1152], ["O", "8f", 0.1102, 0.0007, 0.8727], ["O", "8f", 0.1109, 0.2487, 0.6188], ["O", "8f", 0.1109, 0.4945, 0.3713]], "relaxed_in": "r²SCAN+U+rVV10 (U = 2.3 eV on Co)", "starting_structure": "a calculated one from the Alexandria database"}, "values": {"curie_temperature_K": 25, "mean_field_temperature_K": 77, "curie_weiss_temperature_K": 77, "model_keeps_the_order": true, "magnon_bandwidth_meV": 77, "mean_spins_with_what_they_induce_μB": {"Co1": 1.0}, "chief_couplings": [{"pair": "Co1–Co1", "distance_Å": 4.99, "neighbours": 2, "J_meV": 1.3}, {"pair": "Co1–Co1", "distance_Å": 5.74, "neighbours": 2, "J_meV": 8.3}, {"pair": "Co1–Co1", "distance_Å": 7.61, "neighbours": 4, "J_meV": 0.15}]}, "ground_state": {"method": "r²SCAN+U+rVV10", "program": "dft", "energy_above_hull_meV_per_atom": 141, "magnetic_order": "ferromagnetic", "kind_of_order_is_decided_in_this_method": false}, "notes_on_the_results": {"notes": ["They are fitted to E = −Σ J e·e over pairs of unit vectors, so a positive J favours parallel spins. There are 6 couplings, out to 7.6 Å, which take in those of longer bonds. Of the couplings, 3 are too small to tell from none, and taken as none. The fit misses the energies by 0.21 meV per spin, where those energies span 20 meV per spin. So large a misfit could hide weak couplings that matter, so the results are rough.", "All of one atom's couplings add up to: Co1 +19.8 meV.", "In the model this order is stable against every small turn, so no spiral, canting or other order lies lower.", "In one direction its order has next to no stiffness, since its layers or chains are hardly coupled or since couplings cancel, and a lone layer or chain of such spins never quite orders. So the Monte Carlo's figure is only an estimate: the temperature at which the order spreads across the finite sample that was simulated, or across one of its layers. Whether and where the real crystal orders would depend on its anisotropy and on quantum fluctuations, which are left out.", "The magnons are from linear spin-wave theory without anisotropy, and some spins twist almost freely, at least in one direction, so no stiffness is given for the long waves.", "The remaining notes are on the crystal's structure and ground state.", "The crystal's relaxation began in space group P-1 with 24 atoms in the primitive cell, and ended within 0.03 Å of the higher symmetry of space group C2/c.", "Another structure of this formula, one from the Materials Project in space group P6_3mc, lies 45 meV per atom below the crystal.", "The magnetic order is undecided, since the lowest states are too close to rank with confidence."]}, "run_times": {"this_property": ["r²SCAN+U+rVV10 single point, 14 runs (spin-polarised): from 14 s (24 atoms, 32 k-points) to 2.8 min (48 atoms, 16 k-points) on 16 vCPUs, summing to 15 min.", "UppASD, classical Heisenberg Monte Carlo temperature scan with the model's ground state and spin waves (2 spins and 8 couplings per cell, supercells of some thousands of spins): 20 s on 16 vCPUs (AMD EPYC).", "Together these used 4.1 vCPU-hours."]}}